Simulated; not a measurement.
{"formula": "C3H8CoN2O6", "space_group": "P2_12_12_1", "property": "magnetic ordering temperature, exchange couplings and magnons", "method": {"name": "r²SCAN+U+rVV10 (U = 2.3 eV on Co) fit to collinear orders' energies, with a classical Monte Carlo", "program": "The DFT code and UppASD 6.0.2", "known_error": "On oxides and fluorides with a U it was mostly too low, and came within a quarter of the measured ordering temperature for 7 of 9 in our first test but only 1 of 11 in a second, where it gave 0.1 to 2 times the measured one, and it was far too high for a ferromagnetic iodide."}, "notes": ["The couplings are from the energies of collinear orders, with the relaxed crystal held. 15 runs were made, in cells of up to 160 atoms. The k-meshes have 8 to 18 points.", "The magnons are from linear spin-wave theory without anisotropy.", "The Curie–Weiss temperature is much rougher than an ordering temperature, and can have the wrong sign where couplings compete.", "A coupling's neighbours are the number of such pairs that an atom of its first site has, on average.", "With the same couplings, quantum spins S would have mean-field and Curie–Weiss temperatures (S + 1)/S times as large as these classical ones.", "With a U the couplings and magnons may still be too strong. Classical spins order too low, which can hide that in the temperature.", "The remaining notes are on the crystal's structure and ground state.", "In our tests on oxides, the gap in r²SCAN with a U missed measured ones by 0.5 eV on average, and was about as often too wide as too narrow.", "r²SCAN+U+rVV10 can choose the wrong magnetic order, or give one to a crystal that really has none."], "structure": {"cell": {"a": 7.223, "b": 7.933, "c": 13.816}, "sites": [["N", "4a", 0.1877, 0.2129, 0.4609], ["N", "4a", 0.2313, 0.6843, 0.0363], ["H", "4a", 0.0081, 0.9901, 0.7827], ["H", "4a", -0.0012, 0.3295, 0.0089], ["H", "4a", 0.0222, 0.9203, 0.1932], ["H", "4a", 0.087, 0.689, 0.0388], ["H", "4a", 0.2461, 0.0957, 0.4639], ["H", "4a", 0.2333, 0.2651, 0.3978], ["H", "4a", 0.2134, 0.2799, 0.6025], ["H", "4a", 0.226, 0.4379, 0.5205], ["Co", "4a", 0.2384, 0.2835, 0.836], ["C", "4a", 0.0002, 0.9791, 0.265], ["C", "4a", 0.0098, 0.0596, 0.7138], ["C", "4a", 0.0126, 0.6936, 0.5057], ["O", "4a", 0.0755, 0.4989, 0.8572], ["O", "4a", 0.0835, 0.1303, 0.9281], ["O", "4a", 0.0892, 0.9228, 0.3358], ["O", "4a", 0.0975, 0.1971, 0.7114], ["O", "4a", 0.1123, 0.5989, 0.2287], ["O", "4a", 0.123, 0.6089, 0.4542]], "relaxed_in": "r²SCAN+U+rVV10 (U = 2.3 eV on Co)", "starting_structure": "a measured one from the Crystallography Open Database"}, "values": {"neel_temperature_K": 18, "mean_field_temperature_K": 25, "curie_weiss_temperature_K": -25, "model_keeps_the_order": true, "magnon_bandwidth_meV": 4.3, "fastest_magnon_speed_km_per_s": 2.3, "mean_spins_with_what_they_induce_μB": {"Co": 3.0}, "chief_couplings": [{"pair": "Co–Co", "distance_Å": 5.77, "neighbours": 2, "spins": "opposed", "J_meV": -0.85}, {"pair": "Co–Co", "distance_Å": 5.82, "neighbours": 2, "spins": "opposed", "J_meV": -1.06}, {"pair": "Co–Co", "distance_Å": 5.97, "neighbours": 2, "spins": "opposed", "J_meV": -1.33}, {"pair": "Co–Co", "distance_Å": 7.22, "neighbours": 2, "spins": "parallel", "J_meV": -0.01}, {"pair": "Co–Co", "distance_Å": 7.72, "neighbours": 2, "spins": "parallel", "J_meV": -0.01}, {"pair": "Co–Co", "distance_Å": 7.93, "neighbours": 2, "spins": "parallel", "J_meV": -0.01}, {"pair": "Co–Co", "distance_Å": 8.24, "neighbours": 2, "spins": "parallel", "J_meV": -0.01}]}, "ground_state": {"method": "r²SCAN+U+rVV10", "program": "dft", "energy_above_hull_meV_per_atom": 172, "magnetic_order": "antiferromagnetic"}, "notes_on_the_results": {"notes": ["They are fitted to E = −Σ J e·e over pairs of unit vectors, so a positive J favours parallel spins. There are 7 couplings, out to 8.2 Å, which take in those of longer bonds. The fit misses the energies by 0.00 meV per spin, where those energies span 6.5 meV per spin.", "All of one atom's couplings add up to: Co +6.42 meV. In such a sum each counts as positive where it favours this order. In the model, parallel spins lie 6.5 meV per spin above this order, with the structure held.", "In the model this order is stable against every small turn, so no spiral, canting or other order lies lower."]}, "run_times": {"this_property": ["r²SCAN+U+rVV10 single point, 15 runs (spin-polarised): from 34 s (80 atoms, 18 k-points) to 94 s (160 atoms, 12 k-points) on 16 vCPUs (AMD EPYC), summing to 15 min.", "UppASD, classical Heisenberg Monte Carlo temperature scan with the model's ground state and spin waves (4 spins and 28 couplings per cell, supercells of some thousands of spins): 30 s on 16 vCPUs (AMD EPYC).", "Together these used 4.2 vCPU-hours."]}}